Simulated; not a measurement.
{"film": "amorphous Ga–Zn oxide (Ga:Zn = 2:1)", "defect": "one added O", "series": "Added O atoms in amorphous Ga–Zn oxide (Ga:Zn = 2:1), from site to site", "method": "Plane-wave PAW DFT in our DFT code, at the one k-point (¼, ¼, ¼) and at the film's own fixed lattice. r²SCAN found the structures, with the middle of a smooth cutoff at 330 eV in the searches and then at 540 eV. HSE06, DD-PBE0 and HISS are single points at those structures, at 510 eV. DD-PBE0 has 1/ε∞ = 0.313 of exact exchange, by the film's calculated ε∞, and HISS is a double range-separated hybrid. An even number of electrons was relaxed without spin, and then tested for a lower magnetic state in r²SCAN, but in the hybrids only at a peroxide's saddles with a narrow gap. \"HSE06, relaxed\" is no single point, but has each structure converged again in HSE06. At each charge DFT relaxed starting structures about the site. Where a first round of those gave a form of the wanted sort, with an even number of electrons, a learned potential proposed more. The lowest form of that sort was taken, which needn't be the lowest in the cell. Where hops were searched, it then settled, step by step, into any lower minimum that it reaches with its charge kept, either over less than 0.2 eV or, if that minimum is no hop away, by a way no higher than its lowest hop. The film wasn't annealed about it. At −2 the added O is an oxide ion like the rest, and is taken to be the one that is left over when all O are matched to the perfect film's sites by the least movement. At 0 two O are bonded, as a peroxide. The first starts lay within about 3.5 Å of the chosen O, and were followed wherever they relaxed to. The charge −1, which has one hole within 4.2 Å of the added O, was searched from their forms. A single hole counts as trapped if two atoms have at least 0.45 of its spin in r²SCAN, by Hirshfeld's moments. r²SCAN tends to spread a hole, and to distort the film too little about it. It may find none where a hybrid would, and the hybrids' single points may bind one too weakly. That, or a missed form, would make the correlation energy U too low. So a hole was also relaxed in HSE06 directly, with the metals pushed back from one O near the defect, and the spin set there. It began from r²SCAN's lowest minimum, or from the form with no hole, and r²SCAN's starts may include its result. In \"HSE06, relaxed\", levels and comparisons between sites take the lower of the two forms, unless that hole went over 4.2 Å away. Where it's over 0.1 eV the lower, those comparisons leave out the other methods' values that involve this charge, as a film's means always do. They leave out those values in every method where HSE06's hole didn't stay at the defect, and r²SCAN's lies over 0.2 eV above one that spread or went elsewhere. A formation energy has the Fermi level at the same method's conduction edge, counts O from ½O₂ at rest, and has Kumagai and Oba's correction for a charge's images. A level (q/q′) is the Fermi level at which those charges' lowest forms tie. Unless they say otherwise, levels are counted from the same method's conduction edge in the perfect cell, with its atoms at rest, so a positive one is in the band. The valence edge is that cell's highest filled level, and a level under it means that the holes would rather be in the band. Two charges' forms may lie at different places, and what is calculated from both then includes the energy of that move. The edges are from a 2×2×2 mesh through Γ. Electrons that spread over more than a quarter of the atoms are the band's, and give no value. Atoms' charges and spins, lengths and harmonic wavenumbers are r²SCAN's, the last with all but the defect's own atoms held. A free energy adds the ideal gases, those atoms' modes and an O₂'s spin states, less the chosen O's three modes for each O of the film that those atoms include or replace, and no other change in the film's vibrations or edges. To see whether the glass itself had relaxed, each of r²SCAN's forms was undone and relaxed, which can miss a gain. A form one hop away wasn't, and may include one. It's the end of a hop that was recorded, and others may end lower. In, Ga and Zn count as bonded to O, F or N within 2.65, 2.35 and 2.5 Å, and to Cl within 0.35 more. Two anions are bonded within 2.1 Å, or 2.3 with Cl. A metal's count of O leaves out an added O₂. Its bond to O is broken or made if it passes that length by 0.15 Å on both sides. Coordinates are in Å from the middle of the defect's anions, or from the O that has most of a lone hole, as are a form's distances to the chosen site and to other forms. The film's change leaves out any atom that is added or taken out, with its bonds.", "film's_making": "The film is modelled by 8 cubic, periodic and stoichiometric cells of 168 atoms, with no surface and no hydrogen of their own. A learned potential cooled each from a melt, at 10 K/ps from 1,900 to 700 K, at no pressure. r²SCAN relaxed the cells to zero pressure, though a cube keeps a shear stress of about 1 GPa, and aged them: it put a vacancy (neutral, and +2) or a proton at each O, or a hydride beside each metal atom, relaxed, undid that and relaxed again, and kept any form that was over 0.04 eV lower with no O–O or metal–metal bond. A wider search can still find lower ones. A sputtered or ALD film isn't made so, and its structure may differ.", "known_errors": "At 30 sites of ten such defects in three compositions, r²SCAN's search was repeated with up to twice the starts and other random shakes. Of their 55 forms, 51 kept their energy within 0.05 eV. The other four differed by 0.3 to 0.5 eV (20 to 35% of r²SCAN's mean gap), two each way, so a search can miss a lower form. In cells four times as large, relaxed again in r²SCAN at the lower cutoff and with no new search, 55 formation energies moved by 0.13 eV, and 39 levels by 0.12 (root mean squares; both about 9% of that gap). Those of charged added O, of two holes and of two trapped electrons moved by up to 0.5. At the same structures, 16 r²SCAN levels differed in VASP by 0.04 eV, and 47 formation energies by 0.08 (root mean squares; 3 and 6% of that gap). From each method's conduction edge, 27 two-electron levels of added O, and of N, F or Cl in an O's place, lay on average 0.60 eV higher in r²SCAN than in the RPA with G₀W₀'s edge, and 0.42 higher in HSE06 (20 and 14% of G₀W₀'s gap). DD-PBE0's and HISS's differed from the RPA's by 2 and 4% of it (root mean squares).", "lab_check": "No energy or level of this defect in an amorphous film was compared with a measurement, so those and their trends with composition are unchecked. We found no sound measured energy of a peroxide of In, Ga or Zn. In crystals, the enthalpies of making Li₂O₂, SrO₂ and BaO₂ from their metals' oxides and O₂ were compared with measured ones, at 298 K and with r²SCAN's harmonic modes. HSE06's were too high by 0.29 eV for each added O (a root mean square; 49% of their size), which misses our bar of 0.2 eV, DD-PBE0's by 49%, HISS's by 41% and r²SCAN's by 27%. HSE06's changes between metals were off by 17% of the measured changes, within our bar of 50%. HSE06's gap of amorphous InGaZnO₄ is 21% under measured ones, and DD-PBE0's and HISS's are 8 to 9% over.", "cell": {"atoms": "Ga48 Zn24 O96", "side_Å": 12.77, "film's_density_g/cm³": 5.08}, "site": "cell 2, site 149, an O that was chosen at random, apart from its cell's others", "cell's_gap_eV": {"r²SCAN": 1.55, "HSE06": 2.74, "DD-PBE0": 4.08, "HISS": 3.7, "HSE06, relaxed": 2.79}, "calculated_static_permittivity_in_the_correction": 10.4, "charges": [{"charge": "0", "starting_structures": "51", "it_is": "a peroxide ion", "bonds": ["O–O at 1.459 Å"], "its_anions": [{"atom": "O", "its_metals_(and_how_many_O_each_has)": "Ga at 1.92 Å (5 O), Zn at 1.96 Å (4 O)", "Bader_charge_e": -0.7}, {"atom": "O", "its_metals_(and_how_many_O_each_has)": "Ga at 1.87 Å (4 O)", "Bader_charge_e": -0.68}], "from_the_chosen_site_Å": 3.19, "film's_change": {"furthest_move": "O by 0.84 Å", "move_over_0.5_Å": "1 O", "bonds_broken": "1 Ga–O"}, "atoms_within_3.5_Å_xyz": "O -0.63 -0.11 0.35; O 0.63 0.11 -0.35; Ga 2.26 -0.04 0.56; Ga -0.82 -1.78 1.29; Zn -1.09 1.26 1.66; O 0.09 -2.69 -0.05; O 0.41 2.28 1.89; Zn 0.53 -2.44 -1.88; Zn 1.72 1.88 -1.85; O -1.35 -0.31 2.94; O 3.01 0.99 -0.76; O 0.09 1.88 -2.72; O 2.80 -1.80 0.18; O -0.62 -1.28 -3.03; O 2.49 0.41 2.28", "its_own_atoms'_wavenumbers_cm⁻¹": [939, 546, 502, 335, 269, 223], "formation_energy_eV": {"r²SCAN": 1.11, "HSE06": 1.28, "DD-PBE0": 1.3, "HISS": 1.29, "HSE06, relaxed": 1.26}, "to_add_for_a_free_energy_eV": {"against": "0.2 bar of O₂"}}, {"charge": "−1", "starting_structures": "9, of which 7 trapped their charge on other atoms", "its_anions": [{"atom": "O", "its_metals_(and_how_many_O_each_has)": "Ga at 1.88 Å (4 O), Ga at 1.96 Å (5 O), Zn at 2.08 Å (5 O)", "Bader_charge_e": -1.03, "spin": 0.47}], "atoms_with_at_least_0.1_of_the_hole's_spin": [{"atom": "O", "its_metals_(and_how_many_O_each_has)": "Ga at 1.88 Å (4 O), Ga at 1.96 Å (5 O), Zn at 2.08 Å (5 O)", "Bader_charge_e": -1.03, "spin": 0.47, "is_the_defect's_own_atom": true}, {"atom": "O", "its_metals_(and_how_many_O_each_has)": "Ga at 1.95 Å (5 O), Ga at 2.01 Å (5 O), Ga at 2.20 Å (5 O)", "Bader_charge_e": -1.11, "spin": 0.38, "from_the_first_Å": 2.25, "is_the_defect's_own_atom": false}], "from_the_chosen_site_Å": 5.18, "film's_change": {"furthest_move": "O by 0.96 Å", "move_over_0.5_Å": "2 O", "bonds_broken": "1 Ga–O"}, "atoms_within_3.5_Å_xyz": "O 0.00 0.00 0.00; Ga 0.06 -1.88 -0.05; Ga -0.80 0.45 -1.73; Zn 0.32 1.99 0.52; O -2.04 -0.65 -0.69; O 1.80 -1.93 -0.55; O -0.09 2.21 -1.58; O 0.22 -0.60 -2.85; O -1.71 2.39 0.79; O -0.14 -2.75 1.57; O -2.09 -0.06 2.42; Zn 2.16 -0.65 -2.39; O 0.81 2.04 2.47; O -0.77 -2.99 -1.30; O 2.10 2.67 0.01; O 3.06 0.27 1.46; Ga 3.17 -1.23 0.46; Ga -2.96 1.21 1.42", "formation_energy_eV": {"r²SCAN": -0.49, "HSE06": -0.32, "DD-PBE0": -0.85, "HISS": -0.63, "HSE06, relaxed": -0.34}, "of_which_the_images'_correction_in_r²SCAN_eV": 0.13, "the_hole_as_it_relaxed_in_HSE06_directly,_with_that_method's_lengths_and_spins": {"its_anions": [{"atom": "O", "its_metals_(and_how_many_O_each_has)": "Ga at 1.88 Å (4 O), Ga at 1.96 Å (5 O), Zn at 2.10 Å (5 O)", "spin": 0.52}], "atoms_with_at_least_0.1_of_the_hole's_spin": [{"atom": "O", "its_metals_(and_how_many_O_each_has)": "Ga at 1.88 Å (4 O), Ga at 1.96 Å (5 O), Zn at 2.10 Å (5 O)", "spin": 0.52, "is_the_defect's_own_atom": true}, {"atom": "O", "its_metals_(and_how_many_O_each_has)": "Ga at 1.94 Å (5 O), Ga at 2.02 Å (5 O), Ga at 2.23 Å (5 O)", "spin": 0.38, "from_the_first_Å": 2.19, "is_the_defect's_own_atom": false}], "from_the_chosen_site_Å": 5.17, "from_the_other_charges'_forms_Å": {"0": 7.6, "−2": 0.4}, "film's_change": {"furthest_move": "O by 0.93 Å", "move_over_0.5_Å": "2 O"}, "formation_energy_eV": {"HSE06, relaxed": -0.35}}}, {"charge": "−2", "starting_structures": "39", "it_is": "an oxide ion", "its_anions": [{"atom": "O", "its_metals_(and_how_many_O_each_has)": "Ga at 1.85 Å (4 O), Ga at 1.90 Å (5 O), Zn at 1.98 Å (5 O)", "Bader_charge_e": -1.31}], "from_the_chosen_site_Å": 5.5, "film's_change": {"furthest_move": "O by 1.19 Å", "move_over_0.5_Å": "2 O", "bonds_broken": "1 Zn–O", "bonds_made": "2 Ga–O"}, "atoms_within_3.5_Å_xyz": "O 0.00 0.00 0.00; Ga -0.28 -1.82 0.11; Ga -1.11 0.38 -1.49; Zn 0.06 1.88 0.63; O -2.41 -0.77 -0.58; O 1.48 -2.20 -0.21; O -0.43 2.21 -1.46; O -0.12 -0.62 -2.75; Zn 1.78 -0.56 -2.32; Ga 2.82 -1.27 0.58; O 1.81 2.64 0.14; O -2.02 2.34 0.91; O 2.82 0.22 1.61; O -0.50 -2.76 1.72; O 0.52 2.01 2.58; O -1.06 -3.02 -1.14; O 3.27 -0.24 -1.02; O -2.40 -0.10 2.52", "its_own_atoms'_wavenumbers_cm⁻¹": [650, 506, 280], "formation_energy_eV": {"r²SCAN": -2.12, "HSE06": -2.41, "DD-PBE0": -3.56, "HISS": -3.29, "HSE06, relaxed": -2.46}, "of_which_the_images'_correction_in_r²SCAN_eV": 0.54, "to_add_for_a_free_energy_eV": {"against": "0.2 bar of O₂", "100 °C": 0.4}}], "between_the_charges'_forms_in_r²SCAN_Å": {"0 and −1": 7.5, "0 and −2": 7.3, "−1 and −2": 0.4}, "levels_from_the_conduction_edge_eV": {"(0/−2)": {"r²SCAN": -1.62, "HSE06": -1.84, "DD-PBE0": -2.43, "HISS": -2.29, "HSE06, relaxed": -1.86}, "(0/−1)": {"r²SCAN": -1.6, "HSE06": -1.59, "DD-PBE0": -2.14, "HISS": -1.91, "HSE06, relaxed": -1.61}, "(−1/−2)": {"r²SCAN": -1.63, "HSE06": -2.09, "DD-PBE0": -2.71, "HISS": -2.67, "HSE06, relaxed": -2.11}}, "those_levels_over_the_valence_edge_eV": {"(0/−2)": {"r²SCAN": -0.07, "HSE06": 0.9, "DD-PBE0": 1.66, "HISS": 1.41, "HSE06, relaxed": 0.93}, "(0/−1)": {"r²SCAN": -0.06, "HSE06": 1.15, "DD-PBE0": 1.94, "HISS": 1.79, "HSE06, relaxed": 1.18}, "(−1/−2)": {"r²SCAN": -0.08, "HSE06": 0.65, "DD-PBE0": 1.38, "HISS": 1.03, "HSE06, relaxed": 0.68}}, "correlation_energy_U,_the_second_electron's_level_less_the_first's_eV": {"r²SCAN": -0.03, "HSE06": -0.5, "DD-PBE0": -0.56, "HISS": -0.75, "HSE06, relaxed": -0.5}, "stablest_of_these_charges_at_the_conduction_edge,_before_any_hop": {"r²SCAN": "−2", "HSE06": "−2", "DD-PBE0": "−2", "HISS": "−2", "HSE06, relaxed": "−2"}, "those_methods_agree_on_it": true, "notes": ["At charge −1, r²SCAN's search also reached a form that is 0.23 eV lower, but isn't counted, as it traps its charge on other atoms.", "In r²SCAN the level (0/−2) is under the valence edge, so that charge's holes would rather be in the band.", "In r²SCAN the level (0/−1) is under the valence edge, so that charge's holes would rather be in the band.", "In r²SCAN the level (−1/−2) is under the valence edge, so that charge's holes would rather be in the band."], "note_on_the_runs": "A run of rough relaxations has up to four, with the time of all and the steps of the longest.", "run_times": ["rough r²SCAN relaxations of a search, in our DFT code, 38 runs (168 to 169 atoms): 57 to 1,411 s each on 4 vCPUs (AMD EPYC, Intel Xeon).", "relaxations with a learned potential, and not DFT, 2 runs (169 atoms): 5 to 6 s each on one shared H100.", "r²SCAN relaxation and single point, in our DFT code, 5 runs (168 to 169 atoms): 152 to 793 s each on 8 vCPUs (AMD EPYC, Intel Xeon).", "single points in HSE06, DD-PBE0, HISS, with the search for lower states, in our DFT code, 4 runs (169 atoms): 46 to 112 s each on one H100.", "HSE06 relaxation and single point, in our DFT code, 5 runs (169 atoms): 21 to 52 s each on one H100.", "r²SCAN force constants by finite differences, in our DFT code, 3 runs (168 to 169 atoms): 171 to 726 s each on 8 vCPUs (AMD EPYC, Intel Xeon).", "the molecule O₂ in each method, in our DFT code (2 atoms): 43 s on one H200.", "single points in HSE06, DD-PBE0, HISS, with the search for lower states, in our DFT code (168 atoms): 1,977 s on 16 vCPUs (Intel Xeon).", "HSE06 relaxation and single point, in our DFT code (168 atoms): 327 s on 16 vCPUs (AMD EPYC).", "single points in r²SCAN, HSE06, DD-PBE0, HISS, with the search for lower states, in our DFT code (168 atoms): 2,506 s on 32 vCPUs (AMD EPYC).", "single points in HSE06, with the search for lower states, in our DFT code (168 atoms): 42 s on one H100."]}